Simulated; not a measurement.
{"title": "The resistivity that dilute H adds to CoSi2", "method": "Plane-wave PAW DFT in our DFT code, at 570 eV with a Fermi–Dirac smearing of 0.1 eV. In a small cell of 81 sites, r²SCAN relaxed each defect from one or more shaken starts with no symmetry, and the lowest end was searched for lower electronic and magnetic states in each functional but LAK, which is run without spin, and only where r²SCAN finds no moment. A moment that gains under 0.01 eV is dropped. That form, and up to two within 0.2 eV of it, were then relaxed with their symmetry held in a large cell of 192 sites at the crystal's own lattice, which chose between them. The resistivity is that of a lone defect in the infinite metal, to all orders in the large cell's self-consistent potential (on 3×3×3 k-points), and is averaged over its equivalent sites and orientations. One at.% is one defect for each 100 of the crystal's atoms. PBEsol, RPBE and LAK take the same structure, scaled to their own volume of the crystal. It's the cold, dilute limit, with no phonons, clusters or Kondo effect, and with no spin–orbit coupling unless that is named.", "our tests": "In our r²SCAN tests on about ten symmetric defects in six good metals, a denser mesh or a smearing of 0.04 eV changed the resistivity by at most 2%, and a cell of half the size by at most 4% (or 5% for one very weak scatterer). On 28 impurities' places, about twice as many fresh starts of the same kinds found nothing lower by more than about 0.01 eV, but other kinds of start often did. The functionals' spread is no bound on the error. Every guest between the sites also had a separate search, which began with it in a host atom's place. That found a lower form for about one in twelve, all in compounds, and their records give that form or tell of it. About half of all the guests between the sites also had a wider search in VASP, which led to a form lower than ours for about 4% of them, so some of the rest probably have one too. Where H, B, C, N, O, F, P, S, Cl or Ar stands for a host atom, it was also searched from farther off that site. That found a lower form or pair at about one site in five, as their records say. Other guests had that search only in a few roomy hosts. About 600 of the searched sites also had a wider search in VASP, which led to a still lower form or pair at about 4% of them, so some of the rest probably have one too.", "lab check": "This method passed its lab check on elemental metals. The main method differed from the measured residual resistivities of 67 solutes and vacancies, in 12 elemental metals, by 30% on average, where our limit for passing is 35%. The 6 vacancies were off by a factor of 1.6 on average (5 too high), and the 12 solutes in cobalt by a factor of 1.6 on average (11 too low). The worst was a magnetic solute, too low by a factor of 4.9 in r²SCAN, but within a quarter in three other functionals. The main method differed from 6 less certain values, among them Ru's only two, by a factor of 2.3 on average. We found no measurement for Rh, Ir or a compound.", "host": {"formula": "CoSi2", "structure": "fluorite", "space group": "Fm-3m (225)", "a, b and c in r²SCAN, Å": [5.316, 5.316, 5.316]}, "defects": [{"defect": "H between the sites", "the added resistivity in the dilute limit, in µΩ·cm per at.%, as a mean over directions": {"r²SCAN": 1.28, "PBEsol": 1.23, "RPBE": 1.28, "LAK": 1.3}, "the methods' range, as % of their mean": 6, "that resistivity from the small cell, in r²SCAN": {"relaxed": 1.33}, "the relaxed defect, in r²SCAN": {"nearest atoms' distances from it, Å (and those of their sites in the perfect crystal)": ["1 Co at 1.45 (1.56)"], "largest move of a host atom, Å": 0.11, "swelling of the crystal at a fixed number of sites, Å³, from the stress": 2.4, "Bader charge, e": -0.3, "host atoms' median Bader charges, e": {"Co": -1.16, "Si": 0.58}}, "search": {"starts": 4, "of which ended in this form": 4}}, {"defect": "H bound to a vacancy on the Co site", "the added resistivity in the dilute limit, in µΩ·cm per at.%, as a mean over directions": {"r²SCAN": 11.8, "PBEsol": 11.0, "RPBE": 11.8, "LAK": 13.1}, "the methods' range, as % of their mean": 18, "that resistivity from the small cell, in r²SCAN": {"relaxed": 11.6, "with the host's atoms left on their sites": 7.54}, "the relaxed defect, in r²SCAN": {"nearest atoms' distances from it, Å (and those of their sites in the perfect crystal)": ["2 Si at 1.71 (1.65)"], "largest move of a host atom, Å": 0.08, "distance from the site's middle, Å": 0.9, "swelling of the crystal at a fixed number of sites, Å³, from the stress": -1.2, "Bader charge, e": -0.73, "host atoms' median Bader charges, e": {"Co": -1.16, "Si": 0.58}}, "search": {"starts": 6, "of which ended in this form": 6}}, {"defect": "H bound to a vacancy on the Si site", "the added resistivity in the dilute limit, in µΩ·cm per at.%, as a mean over directions": {"r²SCAN": 20.5, "PBEsol": 20.1, "RPBE": 20.4, "LAK": 20.8}, "the methods' range, as % of their mean": 3, "that resistivity from the small cell, in r²SCAN": {"relaxed": 20.3, "with the host's atoms left on their sites": 17.2}, "the relaxed defect, in r²SCAN": {"nearest atoms' distances from it, Å (and those of their sites in the perfect crystal)": ["1 Si at 1.70 (1.59)", "2 Co at 1.74 (1.90)"], "largest move of a host atom, Å": 0.19, "distance from the site's middle, Å": 1.07, "swelling of the crystal at a fixed number of sites, Å³, from the stress": -4.2, "Bader charge, e": -0.45, "host atoms' median Bader charges, e": {"Co": -1.16, "Si": 0.58}}, "search": {"starts": 6, "of which ended in this form": 6}}], "where it sits": {"about": "Each place's energy over the lowest one's, in eV, with any host atom that it replaces returned to the crystal. Vibrations are left out, and this doesn't say how much dissolves. The energies depend on the host's chemical potentials, and are given at the two outer bounds, where one of its own point defects costs nothing. A compound that forms a second phase first can stop an eV or more short of either. A functional is left out if those defects lack it, or if in it they would form by themselves. A place that is lowest at both bounds is lowest at any composition, and otherwise these don't settle it.", "at the bound that is rich in Co": {"between the sites": {"r²SCAN": 0.0, "PBEsol": 0.0, "RPBE": 0.0}, "bound to a vacancy on the Co site": {"r²SCAN": 1.06, "PBEsol": 1.01, "RPBE": 1.04}, "bound to a vacancy on the Si site": {"r²SCAN": 1.18, "PBEsol": 1.4, "RPBE": 0.97}}, "at the bound that is rich in Si": {"between the sites": {"r²SCAN": 0.0, "PBEsol": 0.0, "RPBE": 0.0}, "bound to a vacancy on the Co site": {"r²SCAN": 0.12, "PBEsol": 0.16, "RPBE": 0.13}, "bound to a vacancy on the Si site": {"r²SCAN": 1.65, "PBEsol": 1.83, "RPBE": 1.42}}, "halfway between those": {"between the sites": {"r²SCAN": 0.0, "PBEsol": 0.0, "RPBE": 0.0}, "bound to a vacancy on the Co site": {"r²SCAN": 0.59, "PBEsol": 0.59, "RPBE": 0.59}, "bound to a vacancy on the Si site": {"r²SCAN": 1.42, "PBEsol": 1.62, "RPBE": 1.19}}}, "series": ["The resistivity of H between the sites in conductors for wiring", "The resistivity of foreign atoms between the sites of CoSi2", "The resistivity of H in place of an atom in conductors for wiring", "The resistivity of foreign atoms on the Co site of CoSi2", "The resistivity of foreign atoms on the Si site of CoSi2"], "structures, in r²SCAN": {"crystal": {"primitive vectors, Å": [[0.0, 2.658, 2.658], [2.658, 0.0, 2.658], [2.658, 2.658, 0.0]], "atoms, Å": ["Co 0 0 0", "Si 1.329 1.329 1.329", "Si 3.987 3.987 3.987"], "supercell, in primitive vectors": [[4, 0, 0], [0, 4, 0], [0, 0, 4]]}, "H between the sites": {"place in the crystal, Å": [2.658, 3.752, 2.658], "nearest atoms, from there": ["H 0 0 0", "Co 0 1.45 0", "Si 1.403 0.215 1.403", "Si 1.403 0.215 -1.403", "Si -1.403 0.215 -1.403", "Si -1.403 0.215 1.403", "Co 0 -1.087 -2.678", "Co 2.678 -1.087 0", "Co -2.678 -1.087 0", "Co 0 -1.087 2.678", "Si -1.334 -2.411 -1.334", "Si -1.334 -2.411 1.334", "Si 1.334 -2.411 1.334", "Si 1.334 -2.411 -1.334", "Si 1.325 2.862 -1.325", "Si 1.325 2.862 1.325", "Si -1.325 2.862 1.325", "Si -1.325 2.862 -1.325", "Co 0 -3.725 0", "Co 2.678 1.573 -2.678", "Co 2.678 1.573 2.678", "Co -2.678 1.573 -2.678", "Co -2.678 1.573 2.678"]}, "H bound to a vacancy on the Co site": {"place in the crystal, Å": [0.0, 0.0, 0.0], "nearest atoms, from there": ["H 0.636 0.636 0", "Si -1.301 -1.301 1.303", "Si -1.301 -1.301 -1.303", "Si -1.376 1.333 -1.351", "Si -1.376 1.333 1.351", "Si 1.333 -1.376 -1.351", "Si 1.333 -1.376 1.351", "Si 1.388 1.388 1.335", "Si 1.388 1.388 -1.335", "Co 2.616 -0.002 2.6", "Co -0.002 2.616 -2.6", "Co -0.002 2.616 2.6", "Co 2.616 -0.002 -2.6", "Co -2.623 -2.623 0", "Co -2.637 2.626 0", "Co 2.626 -2.637 0", "Co -0.01 -2.639 2.642", "Co -2.639 -0.01 -2.642", "Co -2.639 -0.01 2.642", "Co -0.01 -2.639 -2.642", "Co 2.691 2.691 0"]}, "H bound to a vacancy on the Si site": {"place in the crystal, Å": [1.329, 1.329, 1.329], "nearest atoms, from there": ["H 0 1.067 0", "Co 1.223 1.214 -1.223", "Co -1.223 1.214 1.223", "Co -1.251 -1.257 -1.251", "Co 1.251 -1.257 1.251", "Si 0 -2.709 0", "Si 0.005 -0.015 2.718", "Si -2.718 -0.015 -0.005", "Si 2.718 -0.015 0.005", "Si -0.005 -0.015 -2.718", "Si 0 2.765 0", "Si -2.636 -0.006 2.636", "Si 2.636 -0.006 -2.636", "Si 2.64 2.638 0.01", "Si -0.01 2.638 -2.64", "Si 0.01 2.638 2.64", "Si -2.64 2.638 -0.01", "Si 2.641 0.009 2.641", "Si -2.641 0.009 -2.641", "Si -2.643 -2.645 0.011", "Si -0.011 -2.645 2.643", "Si 0.011 -2.645 -2.643", "Si 2.643 -2.645 -0.011", "Co 1.329 3.997 1.329", "Co -1.329 3.997 -1.329"]}}, "run_times": ["r²SCAN relaxation of the perfect crystal in our DFT code (3 atoms): 4 s on 8 vCPUs (AMD EPYC).", "r²SCAN relaxations from several starts, without symmetry, in our DFT code, 3 runs (81 to 82 atoms): 857 to 1,204 s each on 16 vCPUs (AMD EPYC).", "r²SCAN search for lower electronic states in our DFT code, 3 runs (81 to 82 atoms): 411 to 461 s each on 16 vCPUs (AMD EPYC).", "PBEsol stresses of the perfect crystal, for its volume, in our DFT code (3 atoms): 7 s on 8 vCPUs (AMD EPYC).", "PBEsol search for lower electronic states in our DFT code, 3 runs (81 to 82 atoms): 147 to 251 s each on 16 vCPUs (AMD EPYC).", "RPBE stresses of the perfect crystal, for its volume, in our DFT code (3 atoms): 8 s on 8 vCPUs (AMD EPYC).", "RPBE search for lower electronic states in our DFT code, 3 runs (81 to 82 atoms): 183 to 261 s each on 16 vCPUs (AMD EPYC).", "r²SCAN relaxation in our DFT code, 3 runs (192 to 193 atoms): 166 to 345 s each on 16 vCPUs (AMD EPYC).", "r²SCAN residual resistivity in our DFT code, 8 runs (81 to 193 atoms): 79 to 354 s each on 16 vCPUs (AMD EPYC).", "PBEsol residual resistivity in our DFT code, 3 runs (192 to 193 atoms): 224 to 290 s each on 16 vCPUs (AMD EPYC).", "RPBE residual resistivity in our DFT code, 3 runs (192 to 193 atoms): 220 to 261 s each on 16 vCPUs (AMD EPYC).", "LAK stresses of the perfect crystal, for its volume, in our DFT code (3 atoms): 12 s on 8 vCPUs (AMD EPYC).", "LAK residual resistivity in our DFT code, 3 runs (192 to 193 atoms): 281 to 366 s each on 16 vCPUs (AMD EPYC).", "r²SCAN single point on the perfect supercell in our DFT code, 2 runs (81 to 192 atoms): 10 to 12 s each on 16 vCPUs (AMD EPYC).", "PBEsol single point on the perfect supercell in our DFT code (192 atoms): 10 s on 16 vCPUs (AMD EPYC).", "RPBE single point on the perfect supercell in our DFT code (192 atoms): 10 s on 16 vCPUs (AMD EPYC).", "r²SCAN stresses of the perfect crystal, for its volume, in our DFT code (3 atoms): 13 s on 8 vCPUs (AMD EPYC)."]}